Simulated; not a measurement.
{"formula": "Ba2NiF6", "space_group": "I4/mmm", "property": "orbital make-up of the electronic states", "method": {"name": "r²SCAN+U (U = 2.4 eV on Ni), with Löwdin's projections of the states", "program": "our DFT code", "known_error": "In our tests on eleven compounds of Cr to Ni, VASP's U, which acts on other orbitals than our DFT code's, gave the d states 1 to 9 points more of the valence edge, in one made the lowest empty state another band's, and moved the d states' centre up by up to 0.4 eV and the anion's p down by up to 0.6 in the five where those were compared, while another choice of orbitals often changes a share by 10 to 60% of itself."}, "notes": ["Our DFT code projects the states on free atoms' orbitals, made orthogonal by Löwdin's method, and our own script averages over energy, so counts and shares are approximate.", "A shell's centre is the mean energy of the middle 80% of its filled states, over all its element's atoms, and its marks are the means around their 10% and 90% points. Its count includes its share of the bonds, so a formally empty shell has one too.", "What a shell has below the lowest energy that is counted, as in the 2s bands of N, O and F, is left out, so its count can be short.", "Energies are from the valence-band top, and states are counted down to −12 eV, or −17 for Ba 5p. A shell may have gaps between its marks, so its centre is a mean and needn't be a level. Weight in a distant band can pull a mark far out, and the centre too.", "The U lowers the filled states of the shell that it acts on and raises the empty ones, so these figures depend on its size.", "The shares of the highest filled and the lowest empty state are means over any states that are degenerate with them. Those within 0.3 eV can differ, since a flatter band nearby can outweigh that state.", "The rest of the states lies in shells that aren't named, such as most elements' outer s, or in no orbital, as between the atoms. Most metals' empty p shells aren't projected on, so their neighbours' counts and shares take in part of that weight.", "The empty d shell of Ba is projected on for the shares, and not for the counts.", "The d shell of Ba is wide enough to take in part of the neighbours' states, so its weight in the filled states can be too high.", "These states are calculated without spin–orbit coupling, which would split Ba 5p.", "The remaining notes are on the crystal's structure and ground state.", "A real form can lie above another if it is made at high pressure or temperature. DFT can also misrank two forms, as r²SCAN puts rutile above anatase, and hcp Co above bcc.", "In our tests on five chlorides and bromides, the gap in r²SCAN with a U was up to 1.5 eV too narrow. We have tested no fluoride, whose gap may be several eV too narrow.", "r²SCAN+U can choose the wrong magnetic order, or give one to a crystal that really has none."], "values": {"filled_shells": {"Ba 5p": {"electrons_per_atom": 5.9, "centre_eV": -9.39, "lower_mark_eV": -9.6, "upper_mark_eV": -8.2}, "Ni 3d": {"electrons_per_atom": 8.2, "centre_eV": -1.57, "lower_mark_eV": -4.5, "upper_mark_eV": -0.1}, "F 2p": {"electrons_per_atom": 5.8, "centre_eV": -2.21, "lower_mark_eV": -4.2, "upper_mark_eV": -1.0}}, "shares_within_0.3_eV_of_the_valence_band_top_percent": {"Ni 3d": 63, "F 2p": 35, "Ba 5d": 1, "the rest": 1}, "shares_within_0.3_eV_of_the_conduction_band_bottom_percent": {"Ni 3d": 89, "F 2p": 8, "Ba 5d": 1, "the rest": 3}, "shares_of_the_highest_filled_state_percent": {"F 2p": 59, "Ni 3d": 39, "the rest": 2}, "shares_of_the_lowest_empty_state_percent": {"Ni 3d": 87, "F 2p": 6, "Ba 5d": 1, "the rest": 6}}, "structure": {"cell": {"a": 4.075, "c": 16.151}, "sites": [["Ba", "4e", 0, 0, 0.3499], ["Ni", "2a", 0, 0, 0], ["F", "4c", 0, 0.5, 0], ["F", "4d", 0, 0.5, 0.25], ["F", "4e", 0, 0, 0.1201]], "relaxed_in": "r²SCAN+U (U = 2.4 eV on Ni)", "starting_structure": "a calculated one from the Materials Project"}, "ground_state": {"method": "r²SCAN+U", "program": "our DFT code", "energy_above_hull_meV_per_atom": 6, "magnetic_order": "antiferromagnetic"}, "notes_on_the_results": {"notes": ["The highest energy at which Ba 5p holds most of the states is −9.01 eV, and the next band begins 3.50 eV above that.", "The remaining notes are on the crystal's structure and ground state.", "The crystal lies 6 meV per atom above another structure of this formula, one from our own calculations in space group P-3m1."]}, "run_times": {"this_property": ["Our DFT code, r²SCAN+U single point with density of states, 2 runs (18 atoms, 5×5×5 k-mesh, 10×10×10 k-mesh for the density of states, spin-polarised): 56 to 69 s each on 16 vCPUs (AMD EPYC).", "Of these, the runs added for the analysis of the shells (methods run: r²SCAN+U) used 15 vCPU-minutes.", "Of these, the runs added for the analysis of the band edges (methods run: r²SCAN+U) used 18 vCPU-minutes.", "A calculation may also rest on runs that weren't added for it."]}}